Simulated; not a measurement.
{"molecule": "GaMe(OH2)", "what": "The cross section and rate for the ionisation of aqua(methyl)gallium by electrons, with its polarisability, in the gas", "formula": "CH5GaO", "ligands": {"Me": "methyl", "OH2": "aqua"}, "about": "Each species is calculated as one molecule in vacuum, in its lowest form found. Molecules are chosen to fill series, and some have never been made.", "series": ["The ions of MMe(OH2), in the gas", "The ions of Ga(OH2)X, in the gas", "The ions of GaMeL (L neutral), in the gas", "The ions of GaMeₙ(OH2), in the gas"], "method": {"structure": "The lowest form found of the neutral, a singlet, from starts that the learned potential OrbMol-v2 proposed. It was relaxed in ωB97X-D3(BJ), in PySCF.", "cross_section": "The binary-encounter-Bethe (BEB) model of Kim and Rudd (Phys. Rev. A 50, 3954), a formula with no fitted constant, on the binding and kinetic energies of Hartree–Fock orbitals from PySCF 2.15.1. Those are in def2-TZVP. The level with the largest share (99%) of the orbital that ωB97X-D3(BJ)'s ion lacks is moved to ωB97M-V's vertical ionisation energy, as is any that lies above that, and the others keep Hartree–Fock's energies, which are often too deep. The rates depend strongly on those levels, so they're rougher than the peak. It's the total over all the ions that a collision gives, but leaves out excitation followed by autoionisation. Orbitals of like energies are listed together. Atoms beyond Ne have that basis uncontracted, and SBKJC core potentials, after Huo and Kim (Chem. Phys. Lett. 319, 576). Ionisation from those cores is left out.", "on_G₀W₀'s_levels": "The same sum, on ωB97X-D3(BJ)'s orbitals in that basis, with their binding energies from PySCF's G₀W₀ (density-fitted, by analytic continuation), and with no level moved. Each estimates a band of the photoelectron spectrum, without spin–orbit coupling, though beyond about 20 eV a real band often breaks up into satellites. Levels that DFT puts deeper than 40 eV only keep DFT's energies, and are marked so. A level's make-up is Löwdin's, in the free atoms' orbitals.", "dipole_and_polarisability": "ωB97M-V without its VV10 term, in PySCF, with all electrons in x2c-TZVPPall and diffuse functions. The polarisability is the electronic part alone, from the dipole in small static fields."}, "checks_against_measurements": ["On 13 measured peak cross sections of main-group molecules (etchants, CO2 and halides of Si, Ga, Ge and Sn), BEB on Hartree–Fock's levels is off by a mean of 1.54 Å² (20.6%), and it misses the limits that were set beforehand (20% in values, 50% in their differences, and 85% of those with the right sign). Its mean signed error is -9.8%, and its largest is 3.71 Å². Its differences between related molecules are 38% off, and 10 of the 11 that are clearly not zero have the right sign. On those 13, BEB on G₀W₀'s levels is off by 22.7%, and misses the limits too. On 7 more (alcohols, oxides of nitrogen and C2H2), which are too few to judge, the two are off by 12.5% and 20.6%, or 16.1% and 19.5% with a rough value for SiMe4.", "The rates, and the cross sections away from the peak, aren't checked.", "On 240 measured photoelectron bands up to 20 eV, of 50 small closed-shell molecules with no metal (matched in order), G₀W₀ is off by a mean of 0.24 eV (1.6%) and at most 1.0 eV, which passes the limit of 3% that was set beforehand. On 58 measured first bands of closed shells, many with heavy atoms, G₀W₀ is off by a mean of 0.15 eV (1.3%) and at most 0.5 eV, which passes the limit of 3% that was set beforehand. Radicals' aren't checked.", "On 16 measured polarisabilities (of hydrides, halides, three metallocenes and OsO4), ωB97M-V is off by a mean of 0.31 Å³ (3.6%), which passes the limit of 6% that was set beforehand, as do its trends. It had no case like this one, so this counts as unchecked."], "vertical_ionisation_energy_eV": {"ωB97M-V": 7.3, "PBE0-D3(BJ)": 7.19, "r²SCAN-D4": 7.19, "B2GP-PLYP-D3(BJ)": 7.24, "CCSD(T)": 7.38}, "Hartree–Fock_orbitals_[binding_eV,kinetic_eV,electrons]": [[7.1, 23.3, 2, "moved to the ionisation energy"], [12.3, 29.7, 2], [14.1, 26.1, 4], [15.4, 57.6, 2], [17.4, 55.3, 2], [20.7, 48.9, 2], [24.3, 36.0, 2], [30.6, 351.7, 10], [37.9, 71.5, 2], [121.8, 166.7, 6], [177.8, 88.7, 2], [304.0, 435.9, 2], [560.7, 794.4, 2]], "BEB_cross_section_Å²": {"8 eV": 0.237, "10 eV": 0.925, "12 eV": 1.51, "15 eV": 2.5, "20 eV": 4.39, "30 eV": 6.89, "50 eV": 8.85, "70 eV": 9.21, "100 eV": 8.89, "200 eV": 7.13, "500 eV": 4.37, "1000 eV": 2.73}, "its_peak": {"eV": 70, "Å²": 9.21}, "BEB_rate_coefficient_for_Maxwellian_electrons_m³_per_s": {"kT = 2 eV": {"value": 9.3e-16, "with_the_methods'_highest_and_lowest_ionisation_energies": [8.8e-16, 1e-15]}, "kT = 3 eV": {"value": 4.5e-15, "with_the_methods'_highest_and_lowest_ionisation_energies": [4.3e-15, 4.7e-15]}, "kT = 5 eV": {"value": 2e-14, "with_the_methods'_highest_and_lowest_ionisation_energies": [1.9e-14, 2e-14]}, "kT = 10 eV": {"value": 7.7e-14, "with_the_methods'_highest_and_lowest_ionisation_energies": [7.6e-14, 7.9e-14]}}, "on_G₀W₀'s_levels": {"G₀W₀_levels_[binding_eV,kinetic_eV,electrons,make-up]": [[7.3, 27.1, 2, "33% Ga 4s, 31% Ga 4p"], [11.7, 38.2, 2, "34% C 2p, 33% Ga 4s"], [13.2, 29.5, 4, "52% C 2p, 34% H 1s"], [13.8, 47.9, 2, "63% O 2p"], [15.8, 54.3, 2, "73% O 2p"], [19.8, 50.1, 2, "69% O 2p, 28% H 1s"], [21.3, 46.7, 2, "47% C 2s, 38% H 1s"], [25.1, 351.5, 10, "99% Ga 3d"], [33.3, 71.9, 2, "70% O 2s, 25% H 1s"], [103.9, 165.6, 6, "100% Ga 3p", "DFT's"], [154.8, 87.9, 2, "100% Ga 3s", "DFT's"], [278.1, 435.5, 2, "99% C 1s", "DFT's"], [524.1, 793.8, 2, "100% O 1s", "DFT's"]], "BEB_cross_section_Å²": {"8 eV": 0.234, "10 eV": 0.871, "12 eV": 1.44, "15 eV": 2.6, "20 eV": 4.63, "30 eV": 7.39, "50 eV": 9.55, "70 eV": 9.96, "100 eV": 9.65, "200 eV": 7.81, "500 eV": 4.82, "1000 eV": 3.03}, "its_peak": {"eV": 72, "Å²": 9.96}, "BEB_rate_coefficient_for_Maxwellian_electrons_m³_per_s": {"kT = 2 eV": 9e-16, "kT = 3 eV": 4.5e-15, "kT = 5 eV": 2e-14, "kT = 10 eV": 8.2e-14}, "agreement": "Its first level, at 7.26 eV, is 1% below ωB97M-V's vertical ionisation energy. Its peak is 8% above that on Hartree–Fock's levels, and its rate at kT = 3 eV is within 1% of theirs."}, "in_ωB97M-V": {"dipole_moment_D": 3.01, "mean_polarisability_Å³": 9.95}, "atoms_in_ωB97X-D3(BJ)_Å": "Ga 0.000 0.000 0.000; C 0.972 0.471 1.741; H 0.670 -0.196 2.559; H 2.059 0.393 1.636; H 0.750 1.502 2.049; O -1.997 0.317 1.456; H -2.801 0.669 1.063; H -1.792 0.860 2.224", "run_times": ["ωB97X-D3(BJ) relaxations of a neutral species, with its vibrations, and its single points in four functionals and with spin–orbit coupling, and its ions at that structure, its Hartree–Fock orbitals and its dipole in small fields, in PySCF (8 atoms): 362 s on 4 vCPUs (AMD EPYC).", "ωB97X-D3(BJ) single points of a neutral and its cation, with the neutral's Hartree–Fock orbitals and G0W0 levels, in PySCF (8 atoms): 34 s on 4 vCPUs (AMD EPYC)."]}